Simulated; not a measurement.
{"formula": "VCrMnGe", "space_group": "F-43m", "property": "relaxed structure and formation energy", "method": {"name": "r²SCAN", "program": "dft", "known_error": "On magnetic metals in our tests, it missed measured formation enthalpies by 0.08 eV per atom and volumes by 2% on average. Its competing phases and elements may have used any of our builds. Put on one zero, their energies agreed within 0.13 meV per atom in nine of ten, but about one magnetic run in fifty ended in another state."}, "notes": ["A learned potential took the relaxation's first steps, and DFT finished it. No distortion of lower symmetry was looked for, except any that an order of spins or orbitals brings, so the crystal may be unstable against one.", "The hull is built from a list of measured and predicted phases of these elements, in the same method. Most of those were relaxed by a learned potential and then loosely by DFT, which in a few left the potential's cell as it was.", "In our tests the cohesive energies of 22 transition metals missed by 0.4 eV per atom on average, and a compound carries its elements' errors in proportion.", "The states at the Fermi level are averaged over about 0.1 eV.", "Our list of phases has no other structure of this formula, so none was compared.", "r²SCAN puts the magnetic metals Cr, Fe and Co too low in energy beside many of their compounds, so one that has been made can seem unstable, most of all where that element is among its competing phases. In our tests, the formation energies of CoSb, Co₂P, Zr₂Co, HfCo₂, FeGe, FeSi and Cr₃Si lay about 0.1 to 0.2 eV per atom above measured ones, but those of Pt's alloys with Cr or Fe (CrPt₃, FePt, FePt₃ and Fe₃Pt) lay about as far below.", "r²SCAN can give a metal moments that are too large, or that the real one lacks, and can choose the wrong order."], "values": {"formation_energy_eV_per_atom": -0.151, "energy_above_hull_meV_per_atom": 77, "cohesive_energy_eV_per_atom": 3.97, "band_gap_eV": 0.0, "states_at_fermi_level_per_eV_per_atom": 0.51, "unenhanced_sommerfeld_coefficient_mJ_per_K2_per_mol_of_atoms": 1.2, "density_g_per_cm3": 7.74, "volume_Å3_per_atom": 12.36, "magnetic_order": "ferrimagnetic", "kind_of_order_is_decided_in_this_method": true, "net_moment_μB_per_formula_unit": 2.0, "dimensions_of_bonding": 3, "is_polar": false, "nearest_neighbours_Å": {"Cr–Ge": 2.52, "V–Cr": 2.52, "V–Mn": 2.52}, "neighbours": {"V": "4 Cr at 2.52 Å, 4 Mn at 2.52 Å and 6 Ge at 2.91 Å", "Cr": "4 V at 2.52 Å, 4 Ge at 2.52 Å and 6 Mn at 2.91 Å", "Mn": "4 V at 2.52 Å, 4 Ge at 2.52 Å and 6 Cr at 2.91 Å", "Ge": "4 Cr at 2.52 Å, 4 Mn at 2.52 Å and 6 V at 2.91 Å"}, "lowest_mixture_of_other_formulas": [{"formula": "V5Ge3", "space_group": "I4/mcm", "share_of_atoms": 0.4, "formation_energy_eV_per_atom": -0.422, "structure_is_from": "the Materials Project"}, {"formula": "Mn5Ge2", "space_group": "Ibam", "share_of_atoms": 0.35, "formation_energy_eV_per_atom": -0.169, "structure_is_from": "the Materials Project"}, {"formula": "Cr", "share_of_atoms": 0.25}], "energy_above_that_mixture_meV_per_atom": 77}, "structure": {"cell": {"a": 5.827}, "sites": [["V", "4a", 0, 0, 0], ["Cr", "4c", 0.25, 0.25, 0.25], ["Mn", "4d", 0.75, 0.75, 0.75], ["Ge", "4b", 0.5, 0.5, 0.5]], "relaxed_in": "r²SCAN", "before_relaxation": {"source": "a calculated one from the Open Quantum Materials Database", "space_group": "F-43m", "cell": {"a": 5.828}, "sites": [["V", "4a", 0, 0, 0], ["Cr", "4c", 0.25, 0.25, 0.25], ["Mn", "4d", 0.75, 0.75, 0.75], ["Ge", "4b", 0.5, 0.5, 0.5]]}}, "notes_on_the_results": {"notes": ["The formation energy is relative to bcc V, antiferromagnetic bcc Cr, antiferromagnetic δ-Mn (lower in r²SCAN than its usual form) and diamond Ge."]}, "run_times": {"relaxation_and_ground_state": ["The learned potential PET-OMat, first guess at the structure, which DFT may not use (4 atoms): 8 s on 4 vCPUs (Intel Xeon).", "r²SCAN single point, 2 runs (4 atoms, spin-polarised): 15 s (8×8×8 k-mesh, light settings) and 25 s (6×6×6 k-mesh) on 4 vCPUs (Intel Xeon).", "r²SCAN relaxation, 2 runs (4 atoms, 9×9×9 k-mesh, spin-polarised): 25 s (4 steps) and 35 s (8 steps) on 4 vCPUs (Intel Xeon).", "r²SCAN relaxation, 3 runs (spin-polarised): from 14 s (4 atoms, 16×16×16 k-mesh, 4 steps) to 34 s (8 atoms, 392 k-points, 6 steps) on 16 vCPUs (Intel Xeon), summing to 67 s.", "r²SCAN single point, 15 runs (light settings): from 6 s (4 atoms, 9×9×9 k-mesh) to 44 s (8 atoms, 432 k-points, spin-polarised) on 4 vCPUs (Intel Xeon), summing to 4.3 min.", "r²SCAN single point with band energies, 2 runs (4 atoms, 16×16×16 k-mesh, spin-polarised): 31 s (bands at 8 k-points) and 33 s (bands at 145 k-points) on 4 vCPUs (Intel Xeon).", "Together these used 47 vCPU-minutes."]}}